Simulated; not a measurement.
{"formula": "BaAsS2", "space_group": "C2", "property": "refractive index and optical absorption", "method": {"name": "r²SCAN+rVV10 by independent particles, moved to HSE06's gap, without excitons, local fields, phonons or spin–orbit coupling", "program": "dft", "known_error": "In our tests on 54 crystals with direct gaps over 1.2 eV, it missed the refractive index measured below the gap by 3% on average, while Abbe numbers were about a quarter too high, and absorption near the edge was often only half the measured."}, "notes": ["Local fields, which are strong in a molecule or a molecular ion, would lower the index most along its bonds, and can halve the birefringence.", "The onsets share the error of HSE06's gap. In our tests on 150 semiconductors to which it gave 1 to 4 eV, HSE06 missed the measured gap by 0.3 eV on average, and was up to about 1 eV too narrow in ionic ones.", "Coordinates of k are in the reciprocal axes of the conventional cell.", "The remaining notes are on the crystal's structure and ground state.", "The gap in r²SCAN+rVV10 is typically 20 to 30% too narrow, by our tests."], "structure": {"cell": {"a": 11.984, "b": 6.264, "c": 5.898, "beta": 90.68}, "sites": [["Ba", "4c", 0.177, 0, 0.2455], ["As", "4c", 0.0108, 0.4825, 0.7082], ["S", "4c", 0.0785, 0.1538, 0.7483], ["S", "4c", 0.1772, 0.4954, 0.2496]], "relaxed_in": "r²SCAN+rVV10", "starting_structure": "a calculated one from the Alexandria database"}, "values": {"refractive_index_at_long_wavelengths": 2.5, "electronic_permittivity": 6.25, "refractive_index_at_589_nm": 2.74, "refractive_index_at_589_nm_by_polarisation": {"along b": 2.6, "nearly perpendicular to the ab plane": 2.66, "at 3° from a": 2.96}, "birefringence_at_long_wavelengths": 0.258, "birefringence_at_589_nm": 0.36, "abbe_number": null, "onset_of_direct_absorption_at_1_per_μm_eV": 2.6, "onset_above_band_gap_eV": 0.49, "onset_of_direct_absorption_at_10_per_μm_eV": 2.85, "direct_absorption_at_589_nm_per_μm": 0, "efficiency_of_an_ideal_solar_cell_0.5_μm_thick_by_direct_absorption_percent": 8.2}, "ground_state": {"method": "r²SCAN+rVV10", "program": "dft", "energy_above_hull_meV_per_atom": 70, "magnetic_order": "none"}, "notes_on_the_results": {"notes": ["Every transition is moved up by 0.60 eV, which makes the least direct gap 2.59 eV, as in HSE06. The band gap in HSE06 is 2.11 eV, and without phonons nothing is absorbed between the two.", "The transition across r²SCAN+rVV10's least direct gap, at the zone-boundary point k = (0.5, 0.5, 0), is weak: its Kane energy 2|p|²/m is 0.86 eV, as a mean over polarisations. The first transition at that point whose mean Kane energy is 1 eV or more lies 1.27 eV higher.", "Some polarisation reaches 1 per μm at 2.59 eV, and at 2.68 eV all of them do, a spread of 0.09 eV. The first polarisation lies at 14° from a and the last at 10° from c, 86° apart.", "Up to 10 eV, the mean ε₂, smoothed by 0.1 eV, has peaks of 4.6 at 3.2 eV, 7.2 at 4.4 eV and 8.0 at 6.9 eV.", "The mean index rises by 0.3338 from 656 to 486 nm, for an Abbe number of 5.2, which doesn't count, since the crystal absorbs at or near those wavelengths.", "Sunlight (AM1.5G) offers 12.3 mA/cm² above the band gap of 2.11 eV, of which a film 500 nm thick on a mirror, with no reflection at its front, absorbs 5.0 by direct transitions. With only the radiative loss of a perfect absorber with that gap, a film's efficiency would be 8.2%. With so indirect a gap a real film also absorbs with a phonon's help, as silicon does, and could be far more efficient.", "The remaining notes are on the crystal's structure and ground state.", "Another structure of this formula, one from Alexandria in space group P2_1/c, lies 42 meV per atom below the crystal."]}, "run_times": {"this_property": ["HSE06 single point with band energies (8 atoms, 48 k-points, bands at 3 k-points): 20 s on 16 vCPUs (AMD EPYC).", "r²SCAN+rVV10 single point with independent-particle optics (8 atoms, 90 k-points, 87 bands, k·p interpolation between the k-points): 52 s on 4 vCPUs (AMD EPYC).", "r²SCAN+rVV10 single point with independent-particle optics (8 atoms, 90 k-points, 1 k-point for the optics, 26 empty bands): 39 s on 4 vCPUs (AMD EPYC).", "Together these used 11 vCPU-minutes."]}}